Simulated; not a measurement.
{"formula": "PrInO3", "space_group": "Pnma", "property": "point defect", "of": {"defect": "Fe on In's site"}, "method": {"name": "r²SCAN supercell at one k-point, searched from several starting structures in PBEsol, relaxed in VASP, given its energies by single points in our DFT code, corrected for its size, and set against HSE06's band edges", "program": "VASP 6.6.1 for the supercells' structures, with our DFT code for their energies, our DFT code for the band edges and the permittivity, and pydefect 0.10.1 for the correction", "known_error": "Twenty-nine levels of Ti to Cu, nearly all in tetrahedral semiconductors, were 0.2 eV from measured ones on average, but both in gaps of over 3.5 eV were 0.8 too high; formation energies were 0.5 eV off for Schottky and Frenkel pairs, nearly all in halides, and a like calculation of neutral oxygen vacancies was 0.8 eV off. All those tests but the oxygen vacancies' had VASP's energies for the supercells, and not our DFT code's. The cells weren't relaxed again in our DFT code, which would usually change the energies only slightly. A capture's relaxation and emission peak are more sensitive to that."}, "notes": ["Charges from +3 to −3 were calculated, in a supercell of 80 atoms whose images lie 11.4 Å apart. There, at one mean-value k-point, away from Γ, VASP relaxed 36 defect structures with PBEsol, and then, with r²SCAN, the best at each charge that the defect held. A relaxation stops, often at its first step in the second functional, once it is predicted to gain under 4 meV more in the first or 8 meV in the second, and that gain is counted. One that runs out of steps may have up to 50 meV left. The size correction (after Kumagai and Oba) uses a static permittivity of 18 to 22 by axis.", "Aligned by the mean electrostatic potential, HSE06's valence-band top lies 0.67 eV below r²SCAN's, and its conduction-band bottom 0.14 eV above r²SCAN's, whose gap is 3.40 eV with the supercell's settings. The 4f electrons of Pr are held in the core, so any band edge, level or trapping that they would bring is left out. Unless it is said below, a deep level stays put while those edges move, so its depth changes by that edge's shift.", "The competing phases have Pr only as trivalent, so a real phase with another valence could raise the defect's least cost.", "The remaining notes are on the crystal's structure and ground state.", "Pr is calculated as trivalent, with its 4f electrons held in the core, so their moment and levels are left out. Its PAW file is pslibrary's, regenerated with an added f projector that was set by agreement with VASP.", "Pr's filled 4f level can really lie above the anions' bands, and narrow the gap greatly.", "The gap in r²SCAN is usually too narrow, unless a real 4f level lies inside it."], "caution": "Some of these results are doubtful; see the notes after them.", "values": {"host_band_gap_eV": 4.21, "stable_charges": [2, 1, 0, -1], "transition_levels": [{"charges": "+2/+1", "above_valence_band_eV": 1.19, "below_conduction_band_eV": 3.01}, {"charges": "+1/0", "above_valence_band_eV": 1.5, "below_conduction_band_eV": 2.71}, {"charges": "0/-1", "above_valence_band_eV": 3.51, "below_conduction_band_eV": 0.7}], "formation_energy_with_fermi_level_at_valence_band_top_eV": {"+2": -2.22, "+1": -1.03, "0": 0.47, "-1": 3.98}, "formation_energy_with_fermi_level_in_mid_gap_eV": 0.47, "growth_for_these_energies": {"favours_the_defect": "most", "chemical_potentials_from_elements_at_0_K_eV": {"Fe": -2.93, "In": -2.98}, "in_equilibrium_with": ["solid PrFeO₃ from the Materials Project"]}, "unpaired_electrons": {"+2": 3, "+1": 4, "0": 5, "-1": 4}, "capture_of_a_carrier": {"charge_before": 1, "captures": "electron", "zero_phonon_line_eV": 2.71, "relaxation_energy_eV": null, "mean_phonon_energy_meV": null, "huang_rhys_factor": null, "classical_barrier_to_nonradiative_capture_eV": null, "emission_peak_if_radiative_eV": null, "emission_width_at_300_K_eV": null}}, "structure": {"cell": {"a": 5.958, "b": 8.205, "c": 5.676}, "sites": [["Pr", "4c", 0.0606, 0.25, 0.4812], ["In", "4a", 0, 0, 0], ["O", "4c", 0.4526, 0.25, 0.6182], ["O", "8d", 0.1971, 0.5618, 0.6945]], "relaxed_in": "r²SCAN", "starting_structure": "a calculated one from the Materials Project"}, "ground_state": {"method": "r²SCAN", "program": "our DFT code", "energy_above_hull_meV_per_atom": 0, "magnetic_order_without_4f_moments": "none"}, "notes_on_the_results": {"notes": ["The formation energies and levels are from single points in our DFT code with r²SCAN, at the same k-point, on the structures that VASP relaxed: the perfect cell's and the defect's at charges of +3, +2, +1, 0 and −1. The elements' energies are our DFT code's too, as the chemical potentials are. The structures, the spins, the orbitals that decide which states count and the relaxation that follows a capture are VASP's. So are r²SCAN's own gap and band edges above. Our DFT code holds the 4f electrons of Pr in the core too, with an f projector that was set by agreement with VASP.", "At a charge of −1, with four unpaired electrons and 92% of the atoms' spin on one Fe, it has 6 O at 2.13 to 2.19 Å, where In had 6 O at 2.17 Å. At a charge of 0, with five unpaired electrons and 85% of the atoms' spin on one Fe, it has 6 O at 2.04 to 2.10 Å, where In had 6 O at 2.17 Å. At a charge of +1, with four unpaired electrons and 87% of the atoms' spin on one Fe, it has 6 O at 1.90 to 2.15 Å, where In had 6 O at 2.17 Å. At a charge of +2, with three unpaired electrons and 91% of the atoms' spin on one Fe, it has 6 O at 1.88 to 1.94 Å, where In had 6 O at 2.17 Å.", "At a charge of +1 the defect can capture an electron from the conduction-band bottom, which frees 2.71 eV. The energy that the atoms then give to phonons is too sensitive to the small forces that were left on the initial structure, so it isn't given, and nor is what follows from it. Any error in HSE06's gap passes into these energies. Transitions within Fe's own d or f shells weren't calculated.", "Where Fe has a partly filled d or f shell, its levels are less sure, since r²SCAN misplaces such a shell. A real Pr ion may take a hole itself, and turn tetravalent, so a state or level that has holes on other atoms may not be real.", "With the Fermi level at the valence-band top, the formation energy is −0.37 eV at a charge of +3. By these runs that charge is never stable, and in a larger cell the defect may not keep it.", "O₂ is taken as no richer than at 1000 K and 1 bar, and all else is at 0 K. With the Fermi level less than 1.11 eV above the valence-band top, or less than 0.23 eV below the conduction-band bottom, its energy is below zero, so it would form until it had pushed the Fermi level back.", "Only the nearest neighbours are listed, so longer bonds may be left out. HSE06 often makes so wide a gap too narrow, by a few tenths of an eV or, in the widest, by over 2 eV, so levels may lie further from one edge or both than is given, and one just inside the true gap may be missed. The edges' error also passes into the formation energies of charged states, and of those with a shallow or localised carrier.", "The remaining notes are on the crystal's structure and ground state.", "Learned potentials relaxed some other structures of this formula and put them higher, and DFT didn't calculate them, so one may still be lower."]}, "run_times": {"this_property": ["Our DFT code, r²SCAN single point (20 atoms, 36 k-points): 7 s on 4 vCPUs (AMD EPYC 9R45).", "Our DFT code, r²SCAN single point, 6 runs (80 atoms, 1 k-point): from 10 s to 50 s (spin-polarised, charged cell) on 16 vCPUs (Intel Xeon), summing to 3.3 min.", "Our DFT code, HSE06 single point with band energies (20 atoms, 24 k-points, bands at 2 k-points): 57 s on 16 vCPUs (AMD EPYC).", "Our DFT code, r²SCAN single point with band energies (20 atoms, 64 k-points, bands at 4 k-points): 18 s on 4 vCPUs (Intel Xeon 6975P-C).", "Our DFT code, r²SCAN DFPT Γ-point phonons, permittivity and Born charges with their ground state (20 atoms, 36 k-points, 144-point k-mesh for the field's response in a reduced basis): 27 min on 4 vCPUs (Intel Xeon 6975P-C).", "pydefect, finite-size charge corrections, 37 runs: 2 to 4 s each on 4 vCPUs, summing to 99 s.", "Its runs, timed or not, include those on the perfect crystal, and any on an element, but not those behind its hull of competing phases."]}}